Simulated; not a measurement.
{"formula": "CeMoO4Cl", "space_group": "Pc", "property": "a calculation that gave no result", "of": "relaxed structure and ground state", "method": {"name": "rVV10", "program": "VASP 6.6.1", "in_general": "The crystal is relaxed with density functional theory in VASP, a plane-wave PAW code, using rVV10, a nonlocal van der Waals functional, with spin. DFT starts from a learned potential's guess (PET-MAD or PET-OMat) where that lies near the starting structure, and from the starting structure too where the guess goes far. A few collinear magnetic orders are tried wherever a moment survives, and the relaxation keeps the starting symmetry unless such an order lowers it. All this is at 0 K, for perfectly ordered crystals, without zero-point energy, spin–orbit coupling or a Hubbard U. VASP gives the energies, forces and stresses, and our own optimiser moves the atoms and the cell, with the stress corrected for the finite cutoff."}, "notes": ["Its times may leave out other runs that it had begun."], "structure": {"relaxed_in": null, "starting_structure": "a measured one from the Crystallography Open Database", "before_relaxation": {"space_group": "Pc", "cell": {"a": 9.551, "b": 5.793, "c": 7.95, "beta": 90.01}, "sites": [["Ce", "2a", 0, 0.0497, 0], ["Ce", "2a", 0.414, 0.4504, 0.2494], ["Mo", "2a", 0.5642, 0.002, 0.0349], ["Mo", "2a", 0.8492, 0.4941, 0.7833], ["O", "2a", 0.4694, 0.2714, 0.5238], ["O", "2a", 0.4751, 0.2634, 0.9682], ["O", "2a", 0.5465, 0.0702, 0.2514], ["O", "2a", 0.6711, 0.4984, 0.2404], ["O", "2a", 0.7446, 0.0269, 0.5009], ["O", "2a", 0.8568, 0.4391, 0.0015], ["O", "2a", 0.9351, 0.2304, 0.2746], ["O", "2a", 0.9403, 0.239, 0.7199], ["Cl", "2a", 0.1822, 0.4896, 0.9986], ["Cl", "2a", 0.2301, 0.0092, 0.2474]]}}, "notes_on_the_results": {"notes": ["The electrons settled in another state when the bands were calculated."]}, "run_times": {"this_calculation": ["The learned potential PET-MAD, first guess at the structure, which DFT may not use (28 atoms): 16 s on 4 vCPUs (AMD EPYC).", "VASP, rVV10 single point, 17 runs: from 8.2 min (28 atoms, 24 k-points, light settings) to 3.7 h (56 atoms, 12 k-points, spin-polarised, light settings) on 32 vCPUs, summing to 18 h.", "The learned potential PET-OMat, finite-difference Hessian to precondition DFT's relaxation, 3 runs: from 18 s (28 atoms) to 23 s (56 atoms) on 4 vCPUs (AMD EPYC), summing to 60 s.", "VASP, rVV10 relaxation, 4 runs (spin-polarised): from 42 min (28 atoms, 12 k-points, 7 steps) to 9.6 h (28 atoms, 48 k-points, 14 steps) on 32 vCPUs, summing to 15 h.", "VASP, rVV10 single point with band energies, 2 runs (28 atoms, 48 k-points, bands at 101 k-points, spin-polarised): 26 to 30 min each on 32 vCPUs.", "Together these used 1111 vCPU-hours."]}}